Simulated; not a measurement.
{"material": "amorphous Zr₅₀Bi₃₇Ti₁₃ oxide", "nominal_atomic_percent": {"Bi": 13.14, "O": 64.48, "Ti": 4.62, "Zr": 17.76}, "how_its_cells_were_made": "The learned potential PET-MAD-S 1.6 cooled 6 melts of about 101 atoms (starting temperature 3600 to 4400 K) at 78 to 270 K/ps, with its pressure corrected to DFT's, to 45% of their starting temperature, and then to 300 K in a few ps. VASP, in r²SCAN+rVV10 without spin, then relaxed each glass's atoms and volume at 0 K. Springs kept the hot anions from pairing. So fast a quench leaves more disorder than a real glass has, and the composition may really crystallise or unmix.", "cell": "Number 1 of 6. One cell's values scatter about the glass's.", "atoms_in_the_cell": {"Bi": 14, "O": 67, "Ti": 5, "Zr": 18}, "structure": {"method": "A learned potential's quench, last relaxed in r²SCAN+rVV10 by our DFT code.", "cubic_cell_side_angstrom": 11.422, "positions_angstrom": {"Bi": [[3.9, 6.03, 6.07], [2.5, 1.57, 5.93], [4.1, 1.3, 2.73], [6.81, 7.9, 5.88], [2.52, 6.94, 9.2], [5.32, 2.9, 7.83], [4.83, 10.08, 7.84], [5.48, 7.09, 1.45], [1.47, 3.67, 9.19], [6.3, 3.63, 0.89], [7.65, 0.47, 6.11], [10.32, 4.38, 4.91], [3.69, 8.84, 4.13], [0.41, 2.47, 2.49]], "O": [[8.49, 6.76, 10.79], [5.78, 8.48, 3.96], [10.82, 0.49, 3.18], [5.87, 5.84, 5.36], [7.39, 0.07, 3.99], [1.09, 5.02, 3.92], [6.92, 5.4, 2.63], [1.46, 6.2, 7.41], [7.47, 2.53, 8.11], [0.82, 0.28, 10.01], [9.15, 4.54, 9.41], [2.53, 2.46, 10.48], [9.41, 2.01, 4.45], [11.13, 2.61, 9.33], [10.55, 8.95, 3.12], [4.54, 6.76, 8.57], [4.26, 8.13, 6.25], [6.19, 10.88, 10.49], [9.53, 10.85, 5.66], [3.36, 6.68, 4.06], [3.22, 10.82, 6.64], [5.33, 8.26, 10.95], [6.04, 5.65, 11.27], [10.02, 9.31, 10.51], [6.29, 10.12, 6.33], [3.63, 6.06, 1.27], [8.18, 4.41, 5.49], [5.7, 2.8, 5.82], [4.53, 4.14, 3.64], [2.09, 8.96, 8.64], [2.82, 10.45, 10.86], [9.82, 5.34, 2.94], [9.49, 8.11, 6.93], [8.27, 4.29, 0.63], [7.94, 8.14, 1.75], [0.51, 10.49, 4.98], [2.63, 2.9, 7.55], [5.56, 0.78, 8.18], [7.13, 2.64, 2.79], [3.77, 8.71, 1.68], [5.63, 10.5, 2.02], [9.3, 1.1, 10.1], [0.83, 0.66, 6.96], [7.24, 2.33, 10.86], [2.6, 2.9, 2.41], [8.64, 10.75, 1.79], [1.5, 8.35, 2.8], [8.27, 8.7, 4.52], [0.24, 9.92, 0.91], [2.67, 11.28, 3.35], [10.28, 5.09, 7.07], [10.83, 4.68, 11.24], [0.74, 2.12, 4.76], [11.14, 10.11, 8.34], [10.37, 7.16, 1.21], [6.9, 5.43, 8.15], [10.77, 7.11, 8.96], [7.26, 8.37, 8.72], [1.65, 7.98, 11.1], [9.79, 2.16, 1.28], [4.01, 0.82, 0.7], [10.69, 6.73, 5.01], [1.32, 6.0, 1.67], [0.56, 8.36, 6.26], [9.96, 1.71, 6.87], [8.54, 10.97, 8.3], [1.24, 0.84, 1.34]], "Ti": [[2.24, 0.83, 11.23], [10.77, 0.89, 5.31], [2.32, 7.54, 1.29], [10.01, 5.95, 10.23], [11.17, 6.76, 7.06]], "Zr": [[0.76, 9.71, 10.29], [7.29, 0.79, 9.58], [6.42, 4.16, 4.29], [8.68, 1.23, 2.74], [9.73, 9.13, 1.1], [0.84, 10.52, 2.79], [2.8, 4.93, 2.88], [8.57, 6.06, 1.54], [10.59, 0.77, 8.56], [6.31, 6.82, 9.61], [10.24, 8.98, 5.13], [1.33, 10.02, 6.99], [4.73, 10.17, 0.26], [7.2, 9.72, 3.0], [8.34, 4.28, 7.56], [9.14, 9.02, 8.68], [9.49, 3.01, 10.91], [11.41, 6.74, 3.0]]}}, "density": {"method": "The volume that VASP's r²SCAN+rVV10 gave after the learned potential's quench.", "known_error": "It was 4% from the measured density (root mean square) in 45 oxide glasses and dense films.", "g_per_cm3": 6.55}, "thermal_conductivity": {"method": "Calculated by the harmonic theory of Allen and Feldman, in r²SCAN+rVV10 without spin, by our plane-wave PAW DFT code. That relaxed the cell's atoms again at its volume, to 0.003 eV/Å, and found its force constants by perturbation theory, at 500 eV and Γ. They were interpolated to 4×4×4 wavevectors, with the long-ranged forces of the Born charges. A mode's diffusivity sums its couplings to the others by the heat flux, and we gave that sum's delta function a Gaussian's standard deviation of 0.95 meV, which is four spacings of the lower half of the modes. The modes have Bose–Einstein statistics, and the structure is frozen at every temperature. Anharmonicity, the long free paths of sound waves, any electrons' heat and a film's interfaces are left out.", "known_error": "It usually reads low, and it failed its check on films. For about 55 bulk oxide glasses at room temperature, it gave a median 0.8 of the measured value, and 0.65 to 1.1 for eight in ten. About a quarter of those were measured as diffusivities, which we multiplied by our own heat capacities. For 19 oxide and nitride films the median was 0.8 too, but that range was 0.5 to 1.6, and it predicted the changes between one laboratory's films no better than assuming none. In–Zn and In–Ga–Zn oxides read 0.45 to 0.75, and no oxide of Hf or Zr could be checked. Other temperatures are nearly unchecked, and the cold values can be much lower still, as Si₃N₄'s was at 100 K.", "cautions": ["Some of these results are doubtful; see the notes after them."], "at_300_k_w_per_m_k": 0.719, "along_x_y_and_z_at_300_k_w_per_m_k": [0.693, 0.682, 0.782], "by_temperature_w_per_m_k": {"100 K": 0.355, "150 K": 0.496, "200 K": 0.598, "250 K": 0.669, "300 K": 0.719, "400 K": 0.78, "500 K": 0.814, "600 K": 0.834}, "notes_on_the_results": {"cautions": ["In this cell, some interpolated modes away from Γ are imaginary, and are left out."]}}, "dielectric_response": {"method": "Perturbation theory in r²SCAN+rVV10 by our DFT code, on a shifted 2×2×2 mesh, with the ions' part from the harmonic modes at Γ. One soft mode can dominate that part in a cell.", "known_error": "These weren't themselves checked against measurements. In 356 oxide cells both constants were a median 2% above those of a method in VASP, whose static constant erred by about 25% against measured oxides. That one was 1.6 to 1.8 times too high for five of nine films with much La or Zr, and only 0.4 to 0.6 of the four highest measured constants, those of Nb₂O₅, SrTa₂O₆, LaLuO₃ and a bismuth borate.", "electronic_dielectric_constant": 4.99, "static_dielectric_constant": 28.9, "mean_born_charges_e": {"Bi": 4.06, "O": -2.63, "Ti": 4.64, "Zr": 5.35}}, "notes_on_the_results": {"remarks": ["1 of the 6 melts showed Bragg peaks at first, and ended amorphous only when cooled again, faster."]}, "run_times": ["r²SCAN+rVV10 relaxation, perturbation theory with a field and Allen–Feldman sums in our DFT code (104 atoms): 776 s on 16 vCPUs (AMD EPYC)."]}